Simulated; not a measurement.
{"formula": "Cu6Sn5", "space_group": "C2/c", "property": "formation and cohesive energy", "units": {"formation energy": "eV per atom", "cohesive energy": "eV per atom"}, "notes": ["The measured volume is a single paper's, mostly at room temperature, and other papers' can differ from it by 1 or 2%.", "These energies are for 0 K, without zero-point motion, and without spin–orbit coupling unless their method names it.", "The starting structure is a measured one from the Crystallography Open Database, with 22 atoms in the primitive cell.", "A method without structure_from relaxed the crystal itself. Its time sums all of its runs on this crystal, with any search of magnetic orders. A method with structure_from starts from that ground state, whose runs its time leaves out, and so does one with relaxed_again_from, which then relaxes the crystal by its own method. Runs on elements and free atoms, which many crystals share, are mostly left out too. Machines differ, so like runs' times can differ severalfold. K-points are counted before symmetry."], "notes_on_several_methods": [{"methods": ["r²SCAN", "r²SCAN+D3", "r²SCAN+D4", "r²SCAN, corrected for spin–orbit coupling"], "note": "r²SCAN puts grey tin, the reference for Sn, too far below white tin, so a metal's formation energy can be about 0.1 eV too high for each Sn atom."}], "calculated": {"the local density approximation": [{"method": "LDA", "program": "our DFT code", "notes": ["Its PAW files were made for PBE, and in tests two programs' LDA formation energies typically differed by 0.01 eV per atom, and by 0.02 in oxides."], "values": {"formation energy": -0.04}, "volume_above_measured_percent": -5.5, "vCPU_hours": 0.7, "longest_run": "Our DFT code, LDA single point (22 atoms, 96 k-points, light settings): 60 s on 4 vCPUs (Intel Xeon)"}], "GGAs": [{"method": "AM05", "program": "VASP 6.6.1", "values": {"formation energy": -0.051}, "volume_above_measured_percent": -2.4}, {"method": "BLYP", "program": "our DFT code", "values": {"formation energy": 0.089}, "volume_above_measured_percent": 12.1, "vCPU_hours": 0.87, "longest_run": "Our DFT code, BLYP single point (22 atoms, 30 k-points, spin-polarised): 59 s on 4 vCPUs (Intel Xeon)"}, {"method": "PBE", "program": "our DFT code", "values": {"formation energy": -0.014}, "volume_above_measured_percent": 3.4, "vCPU_hours": 0.78, "longest_run": "Our DFT code, PBE single point (22 atoms, 96 k-points, light settings): 71 s on 4 vCPUs (Intel Xeon)"}, {"method": "PBEsol", "program": "our DFT code", "values": {"formation energy": -0.043}, "volume_above_measured_percent": -2.3, "vCPU_hours": 0.79, "longest_run": "Our DFT code, PBEsol single point (22 atoms, 96 k-points, light settings): 58 s on 4 vCPUs (Intel Xeon)"}, {"method": "revPBE", "program": "our DFT code", "values": {"formation energy": 0.0}, "volume_above_measured_percent": 5.9, "vCPU_hours": 0.83, "longest_run": "Our DFT code, revPBE single point (22 atoms, 30 k-points, spin-polarised): 61 s on 4 vCPUs (Intel Xeon)"}, {"method": "RPBE", "program": "our DFT code", "values": {"formation energy": 0.005}, "volume_above_measured_percent": 6.9, "vCPU_hours": 0.92, "longest_run": "Our DFT code, RPBE single point (22 atoms, 96 k-points, light settings): 69 s on 4 vCPUs (Intel Xeon)"}], "GGAs with dispersion forces": [{"method": "BEEF-vdW", "program": "VASP 6.6.1", "values": {"formation energy": 0.007}, "volume_above_measured_percent": 6.7}, {"method": "optB86b-vdW", "program": "VASP 6.6.1", "values": {"formation energy": -0.026}, "volume_above_measured_percent": 0.8}, {"method": "optB88-vdW", "program": "VASP 6.6.1", "values": {"formation energy": -0.005}, "volume_above_measured_percent": 3.8}, {"method": "PBE+D3", "program": "our DFT code", "values": {"formation energy": -0.006}, "volume_above_measured_percent": -1.7, "vCPU_hours": 0.83, "longest_run": "Our DFT code, PBE+D3 single point (22 atoms, 96 k-points, light settings): 63 s on 4 vCPUs (Intel Xeon)"}, {"method": "rev-vdW-DF2", "program": "VASP 6.6.1", "values": {"formation energy": -0.029}, "volume_above_measured_percent": 1.6}, {"method": "revPBE+D3", "program": "our DFT code", "values": {"formation energy": 0.028}, "volume_above_measured_percent": -3.8, "vCPU_hours": 1.2, "longest_run": "Our DFT code, revPBE+D3 single point with band energies (22 atoms, 120 k-points, bands at 182 k-points): 2.0 min on 16 vCPUs (Intel Xeon)"}, {"method": "rVV10", "program": "VASP 6.6.1", "values": {"formation energy": 0.006}, "volume_above_measured_percent": 6.2}, {"method": "vdW-DF-cx", "program": "VASP 6.6.1", "values": {"formation energy": -0.034}, "volume_above_measured_percent": -1.0}, {"method": "vdW-DF2", "program": "VASP 6.6.1", "values": {"formation energy": 0.086}, "volume_above_measured_percent": 18.2}, {"method": "vdW-DF3-opt2", "program": "VASP 6.6.1", "values": {"formation energy": -0.026}, "volume_above_measured_percent": 1.1}], "meta-GGAs": [{"method": "LAK", "program": "VASP 6.6.1", "values": {"formation energy": 0.117}, "volume_above_measured_percent": 6.3}, {"method": "MS2", "program": "VASP 6.6.1", "values": {"formation energy": -0.041}, "volume_above_measured_percent": -0.6}, {"method": "OFR2", "program": "VASP 6.6.1", "notes": ["In our tests this functional took one or more elements, which it isn't run on, to energies that seem too low by over 0.1 eV per atom. A compound could do the same."], "values": {"formation energy": -0.014}, "volume_above_measured_percent": -2.1}, {"method": "r²SCAN", "program": "our DFT code", "values": {"formation energy": 0.019, "cohesive energy": 3.59}, "volume_above_measured_percent": -0.7, "vCPU_hours": 0.73, "longest_run": "Our DFT code, r²SCAN single point with band energies (22 atoms, 120 k-points, bands at 179 k-points): 31 s on 16 vCPUs (AMD EPYC)"}, {"method": "r²SCAN", "program": "VASP 6.6.1", "values": {"formation energy": 0.017, "cohesive energy": 3.57}, "volume_above_measured_percent": -0.7}, {"method": "r²SCAN+D3", "program": "our DFT code", "values": {"formation energy": 0.013}, "volume_above_measured_percent": -2.8, "vCPU_hours": 0.79, "longest_run": "Our DFT code, r²SCAN+D3 single point (22 atoms, 256 k-points): 38 s on 16 vCPUs (AMD EPYC)"}, {"method": "r²SCAN+D4", "program": "our DFT code", "values": {"formation energy": 0.012}, "volume_above_measured_percent": -2.0, "vCPU_hours": 0.97, "longest_run": "Our DFT code, r²SCAN+D4 single point (22 atoms, 256 k-points): 58 s on 16 vCPUs (AMD EPYC)"}, {"method": "r²SCAN+rVV10", "program": "our DFT code", "values": {"formation energy": -0.007, "cohesive energy": 3.84}, "volume_above_measured_percent": -2.1, "vCPU_hours": 1.7, "longest_run": "Our DFT code, r²SCAN+rVV10 relaxation (22 atoms, 256 k-points, 4 steps): 2.2 min on 16 vCPUs (AMD EPYC)"}, {"method": "r²SCAN+rVV10, corrected for spin–orbit coupling", "program": "our DFT code", "structure_from": "r²SCAN+rVV10", "spin_orbit_shift_from": {"formation energy": "r²SCAN+rVV10+SOC in our DFT code"}, "values": {"formation energy": -0.004}, "vCPU_hours": 0.34, "longest_run": "Our DFT code, r²SCAN+rVV10+SOC single point with density of states (22 atoms, 48 k-points, 384-point k-mesh for the density of states): 77 s on 16 vCPUs (AMD EPYC)"}, {"method": "r²SCAN, corrected for spin–orbit coupling", "program": "our DFT code", "structure_from": "r²SCAN", "spin_orbit_shift_from": {"formation energy": "r²SCAN+SOC in our DFT code"}, "values": {"formation energy": 0.022}, "vCPU_hours": 0.48, "longest_run": "Our DFT code, r²SCAN+SOC single point with density of states (22 atoms, 48 k-points, 384-point k-mesh for the density of states): 1.8 min on 16 vCPUs (AMD EPYC)"}], "hybrid functionals": [{"method": "B3LYP", "program": "our DFT code", "values": {"formation energy": 0.092}, "volume_above_measured_percent": 7.8, "vCPU_hours": 9.0, "longest_run": "Our DFT code, B3LYP relaxation (22 atoms, 36 k-points, 6 steps): 16 min on 32 vCPUs (AMD EPYC)"}, {"method": "HSE06", "program": "our DFT code", "values": {"formation energy": -0.022}, "volume_above_measured_percent": 1.1, "vCPU_hours": 3.9, "longest_run": "Our DFT code, HSE06 relaxation (22 atoms, 36 k-points, 4 steps): 5.7 min on 32 vCPUs (AMD EPYC)"}, {"method": "HSE06+D3", "program": "our DFT code", "values": {"formation energy": -0.061}, "volume_above_measured_percent": -5.2, "vCPU_hours": 8.6, "longest_run": "Our DFT code, HSE06+D3 relaxation (22 atoms, 36 k-points, 5 steps): 14 min on 32 vCPUs (AMD EPYC)"}, {"method": "HSEsol", "program": "our DFT code", "values": {"formation energy": -0.047}, "volume_above_measured_percent": -2.7, "vCPU_hours": 13, "longest_run": "Our DFT code, HSEsol relaxation (22 atoms, 36 k-points, 5 steps): 24 min on 32 vCPUs (Intel Xeon)"}, {"method": "PBE0", "program": "our DFT code", "values": {"formation energy": -0.015}, "volume_above_measured_percent": 0.6, "vCPU_hours": 10, "longest_run": "Our DFT code, PBE0 relaxation (22 atoms, 36 k-points, 5 steps): 18 min on 32 vCPUs (Intel Xeon)"}, {"method": "r²SCAN0", "program": "our DFT code", "values": {"formation energy": 0.012}, "volume_above_measured_percent": -1.5, "vCPU_hours": 5.6, "longest_run": "Our DFT code, r²SCAN0 relaxation (22 atoms, 36 k-points, 5 steps): 9.3 min on 32 vCPUs (AMD EPYC)"}, {"method": "r²SCANh", "program": "our DFT code", "values": {"formation energy": 0.014}, "volume_above_measured_percent": -1.2, "vCPU_hours": 5.1, "longest_run": "Our DFT code, r²SCANh relaxation (22 atoms, 36 k-points, 4 steps): 8.3 min on 32 vCPUs (AMD EPYC)"}, {"method": "HSE06, corrected for spin–orbit coupling", "program": "our DFT code", "structure_from": "HSE06", "spin_orbit_shift_from": {"formation energy": "r²SCAN+SOC in our DFT code"}, "values": {"formation energy": -0.019}, "vCPU_hours": 0.46, "longest_run": "Our DFT code, r²SCAN+SOC single point with density of states (22 atoms, 48 k-points, 384-point k-mesh for the density of states): 1.7 min on 16 vCPUs (Intel Xeon)"}]}, "without_a_value": [{"methods": ["SCAN in VASP"], "why": "It gave no result. It was stopped before it finished."}, {"methods": ["revTPSS in VASP"], "why": "Our set-up doesn't run it."}]}